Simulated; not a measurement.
{"formula": "RbPuTe4", "space_group": "P4/nbm", "property": "relaxed structure and formation energy", "method": {"name": "r²SCAN+rVV10", "program": "dft", "known_error": "On compounds of Pa to Cm in our tests, with or without rVV10, it missed over 50 measured formation enthalpies by 0.07 to 0.08 eV per atom and 147 volumes by 2.2% on average."}, "notes": ["A learned potential took the relaxation's first steps, and DFT finished it. No distortion of lower symmetry was looked for, except any that an order of spins or orbitals brings, so the crystal may be unstable against one.", "The values with spin–orbit coupling rest on a further run, with no atom moved and the spins started along c. All the others leave it out. With Pa to Cm we haven't tested the coupling's effect on the formation energy against measurement, and it can differ much between functionals and between programs.", "The hull is built from a list of measured and predicted phases of these elements, in the same method. Most of those were relaxed by a learned potential and then loosely by DFT, which in a few left the potential's cell as it was.", "In our tests the cohesive energies of Th to Cm missed by up to 1 eV per atom.", "The density takes Pu's mass number as 244.", "The formation energy is relative to bcc Rb, distorted δ-Pu (not its usual form, antiferromagnetic in r²SCAN+rVV10, unlike the real metal) and trigonal Te.", "Our list of phases has no other structure of this formula, so none was compared.", "A partly filled 5f shell has several states in r²SCAN, and a calculation can end in one that is up to 0.1 eV per atom above the lowest, with another gap and another ranking of the magnetic orders.", "The moments on plutonium are the spins alone, without the orbital moment, which opposes the spin and is usually as large or larger. The real moments on plutonium, and their order, may be quite different, or they may vanish. With five 5f electrons plutonium's real moment is about 1 μB at most, and with six it is zero, so a larger spin here doesn't mean a larger real moment.", "Plutonium has no stable isotope, so this crystal is radioactive.", "Its gap is called direct or indirect in the zone of the magnetic cell, which is twice as large as the crystal's primitive cell and folds its bands.", "With moments on an open 5f shell, the gap in r²SCAN+rVV10 was typically one to two thirds of HSE06's in our tests, both without spin–orbit coupling, which may narrow them.", "With spin–orbit coupling a gap in r²SCAN+rVV10 is usually too narrow, so it needn't be nearer the real one than the gap without.", "r²SCAN+rVV10 can choose the wrong magnetic order, or give one to a crystal that really has none."], "caution": "Some of these results are doubtful; see the notes after them.", "values": {"formation_energy_eV_per_atom": -1.005, "energy_above_hull_meV_per_atom": 0, "cohesive_energy_eV_per_atom": 3.43, "band_gap_eV": 0.55, "gap_is_direct": true, "least_direct_gap_eV": 0.55, "density_g_per_cm3": 6.48, "volume_Å3_per_atom": 35.85, "magnetic_order": "antiferromagnetic", "kind_of_order_is_decided_in_this_method": true, "net_moment_μB_per_formula_unit": 0.0, "formation_energy_with_spin_orbit_eV_per_atom": -0.984, "band_gap_with_spin_orbit_eV": 0.44, "dimensions_of_bonding": 3, "is_polar": false, "nearest_neighbours_Å": {"Te–Te": 2.79, "Pu–Te": 3.25, "Rb–Te": 3.75}, "neighbours": {"Rb": "8 Te at 3.75 Å", "Pu": "8 Te at 3.25 Å [PuTe₈ square antiprism]", "Te": "1 Te at 2.79 Å, 2 Pu at 3.25 Å and 2 Rb at 3.75 Å"}, "lowest_mixture_of_other_formulas": [{"formula": "PuTe3", "space_group": "Cmcm", "share_of_atoms": 0.533, "formation_energy_eV_per_atom": -0.963, "structure_is_from": "the Materials Project"}, {"formula": "Rb2Te3", "space_group": "Pnma", "share_of_atoms": 0.333, "formation_energy_eV_per_atom": -0.872, "structure_is_from": "the Materials Project"}, {"formula": "RbPuTe2", "space_group": "R-3m", "share_of_atoms": 0.133, "formation_energy_eV_per_atom": -1.453, "structure_is_by_analogy": true}], "energy_above_that_mixture_meV_per_atom": -7}, "structure": {"origin_choice": 2, "cell": {"a": 6.9, "c": 9.037}, "sites": [["Rb", "2a", 0.25, 0.25, 0], ["Pu", "2b", 0.25, 0.25, 0.5], ["Te", "8m", 0.107, 0.893, 0.2931]], "relaxed_in": "r²SCAN+rVV10", "before_relaxation": {"source": "a calculated one from the Alexandria database", "space_group": "P4/nbm", "origin_choice": 2, "cell": {"a": 6.845, "c": 9.35}, "sites": [["Rb", "2a", 0.25, 0.25, 0], ["Pu", "2b", 0.25, 0.25, 0.5], ["Te", "8m", 0.1027, 0.8973, 0.2983]]}}, "notes_on_the_results": {"notes": ["Through its 8 Te, Pu shares edges with 4 Pu. That count leaves out Rb.", "In its magnetic order, a distortion shifts atoms by up to 0.01 Å, which is averaged out in the structure that is given.", "Spin–orbit coupling changes the gap by at most a third, and on average narrows the direct gaps by under a third of the least one, so the bands are taken not to be inverted by it. Its band edges weren't searched for again with spin–orbit coupling, so its gap with that may be too wide."]}, "run_times": {"relaxation_and_ground_state": ["The learned potential PET-OMat, first guess at the structure, which DFT may not use (12 atoms): 17 s on 4 vCPUs (Intel Xeon).", "r²SCAN+rVV10 single point, 6 runs (12 atoms, spin-polarised): from 71 s (36 k-points, light settings) to 3.7 min (72 k-points, light settings) on 4 vCPUs (Intel Xeon), summing to 14 min.", "r²SCAN+rVV10 single point, 11 runs (spin-polarised, light settings): from 21 s (12 atoms, 96 k-points) to 17 min (24 atoms, 54 k-points) on 16 vCPUs (Intel Xeon), summing to 61 min.", "r²SCAN+rVV10 relaxation, 10 runs (spin-polarised): from 2.1 min (24 atoms, 54 k-points, 2 steps) to 16 min (24 atoms, 48 k-points, 4 steps) on 16 vCPUs, summing to 55 min.", "r²SCAN+rVV10 single point with band energies, 3 runs (24 atoms, spin-polarised): from 8.2 min (16 k-points, bands at 12 k-points) to 20 min (48 k-points, bands at 10 k-points) on 16 vCPUs (Intel Xeon), summing to 41 min.", "r²SCAN+rVV10+SOC single point with band energies (24 atoms, 16 k-points, bands at 12 k-points): 37 min on 16 vCPUs (Intel Xeon).", "Together these used 53 vCPU-hours."]}}